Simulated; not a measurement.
{"fragment": "Zn(hfac)", "formula": "ZnC5HO2F6", "abbreviations": {"hfac": "hexafluoroacetylacetonate, C5HO2F6"}, "face": "Ir(111)", "about": "Part of a network of reactions for the thermal atomic layer deposition of Ir on itself. The slab was cut from the crystal at rev-vdW-DF2's lattice (a = 3.859 Å), and is 11.1 Å thick, with its lowest 67% of atoms held. In rev-vdW-DF2's tests of this slab with Cl, CO and an adatom, a finer k-mesh than the energies' moved an energy of adsorption by up to 0.02 eV (1.0%), a wider cell (where the site was the same) by 0.05 eV (2.3%), and more held layers by 0.06 eV (2.9%), where the percentages are of those energies' mean size.", "method": "Plane-wave PAW DFT. rev-vdW-DF2 made the structures and vibrations, from starts that learned potentials proposed, and r²SCAN+rVV10, optB88-vdW and RPBE are single points on those structures. optB88-vdW is close kin to rev-vdW-DF2, so their agreement shows little, and RPBE has no dispersion, so it binds large fragments too weakly. A star marks what is adsorbed. Each fragment is alone in its cell on a clean face, where a film that grows is crowded and rough. Energies are electronic, with no zero-point energy unless they say so. The slab is Ir150, with its lowest 100 atoms held, in a cell of 1.61 nm² by 30 Å, with a dipole correction. Its k-mesh is 2×2 shifted for structures and 3×3 shifted for energies, which are extrapolated from a Gaussian smearing of 0.2 eV. Each energy had a search for lower electronic states. rev-vdW-DF2's also tested for a magnet, and the other methods have spin only where it found one. Free molecules and solids were relaxed in rev-vdW-DF2 too, in cells and meshes of their own, and each method has one cutoff for them and the slab. Atoms count as bonded within 1.22 times the sum of their covalent radii plus 0.1 Å, and hollows of different stacking aren't told apart. Wavenumbers are with the slab held still, so by the reduced mass the stretch of a bond to one of its atoms is too low, by up to about half where that atom is much the lighter.", "search": "The learned potential PET-MAD relaxed 112 starts, which were made by docking it at random sites. It then tried 96 changes to the lowest. Another learned potential relaxed 144 more starts. DFT relaxed 3 of the proposed structures.", "known_errors": ["Against 9 binding energies of H, O and small molecules on Ru, Rh and Ir, derived from measurements, the mean absolute error was 0.33 eV (29% of the mean size) in rev-vdW-DF2, 0.49 (43%) in r²SCAN+rVV10, 0.33 (29%) in optB88-vdW and 0.29 (25%) in RPBE. In rev-vdW-DF2, all of them were too strong. RPBE's error is mostly that of NH₃ and two alkanes, which it binds too weakly or not at all. In rev-vdW-DF2, 7 differences between them of over 0.2 eV (0.61 on average) were 25% off, and 100% had the right sign. So rev-vdW-DF2 missed our pass mark (0.2 eV and 25%, with differences under 50% off and 85% right in sign). Trends between faces are barely tested. No measured case had a halogen, a precursor or a large ligand, or was on Mo or a compound.", "In all 26 whole reactions that were checked against tabulated enthalpies (of metal halides, carbonyls and RuO₄), all four methods put the way from the gaseous precursor to the film too far uphill, by a mean 1.6 to 1.9 eV a molecule (47% to 57% of the mean size). Their spread doesn't show this error, and how it's shared among the steps is unknown.", "A random 75 early fragments were searched again, about three times as hard and from another seed. In rev-vdW-DF2 that found a state over 0.1 eV lower (3% of a mean formation energy) in 6 of them, by at most 0.8 eV. The larger ones among them had had about 50 to 65 starts on PET-MAD, where later ones have 112."], "first_starts_that_became_something_else_on_PET-MAD": {"Zn(CF3C(O)CC(CF3)O)* + H*": 2, "Zn(CF3C(O)CHC(CF)O)F* + F*": 2, "Zn(CF2C(O)CHC(CF3)O)* + F*": 1, "Zn(CF3C(O)CHC(CF)O)* + 2 F*": 1}, "formation_energy_eV": {"reaction": "Zn(solid) + 2 H2O(g) + 5 CH4(g) + 6 HF(g) → Zn(hfac)* + 14.5 H2(g)", "rev-vdW-DF2": 7.59, "r²SCAN+rVV10": 7.82, "optB88-vdW": 7.27, "RPBE": 11.01, "range": "3.74 eV, 44% of their mean size (0.55 eV without RPBE)", "signs": "agree"}, "in_rev-vdW-DF2": {"bonded": "Zn to 3 Ir; O to 1 Ir; C to 1 Ir (×2)", "bonds_to_the_slab_Å": {"Zn1–Ir(s)": [2.55, 2.62, 2.69], "O2–Ir(s)": [2.09], "C3–Ir(s)": [2.16], "C4–Ir(s)": [2.21]}, "own_bonds_Å": {"Zn1–O2": 2.23, "O2–C3": 1.4, "C3–C4": 1.52, "C4–C6": 1.45, "Zn1–O7": 1.98, "C6–O7": 1.26, "C6–C8": 1.55, "C8–F9": 1.35, "C8–F10": 1.35, "C8–F11": 1.35, "C3–C12": 1.54, "C12–F13": 1.36, "C12–F14": 1.35, "C12–F15": 1.35}, "bader_charge_e": -0.22, "bader_charges_e": {"Zn1": 0.83, "O2": -0.98, "C3": 0.46, "C4": -0.1, "C6": 0.86, "O7": -1.11, "C8": 1.77, "F9": -0.61, "F10": -0.63, "F11": -0.64, "C12": 1.74, "F13": -0.62, "F14": -0.64, "F15": -0.64}, "work_function_eV": {"clean": 5.75, "with_it": 5.75}, "d_band_centre_of_the_bonded_atoms_when_clean_eV": -2.13, "largest_move_of_a_slab_atom_Å": 0.14, "wavenumbers_cm-1": "36 47 50 62 64 66 91 103 117 145 170 193 206 237 257 268 327 347 401 449 473 474 502 508 548 570 615 683 702 739 796 843 919 976 1022 1057 1086 1101 1116 1126 1177 1211 1362 1502 3018", "poses_and_their_eV_above_it_on_the_structures_mesh": [["Zn to 3 Ir; O to 1 Ir; C to 1 Ir (×2)", 0.0], ["Zn to 3 Ir; O to 1 Ir (×2); C to 1 Ir (×3)", 0.22], ["Zn to 3 Ir", 0.45]], "structure_Å": "Zn1 0.00 0.00 2.07; O2 1.91 -1.13 2.01; C3 2.06 -2.52 2.07; C4 0.74 -3.24 2.20; H5 0.87 -4.31 2.44; C6 -0.35 -2.68 2.97; O7 -0.62 -1.48 3.24; C8 -1.34 -3.67 3.66; F9 -1.15 -3.61 4.99; F10 -2.61 -3.34 3.39; F11 -1.15 -4.96 3.28; C12 3.02 -2.85 3.24; F13 2.45 -2.46 4.41; F14 4.20 -2.22 3.13; F15 3.25 -4.18 3.33; Ir(s) -1.36 -0.82 -0.01; Ir(s) 1.50 -0.79 -0.01; Ir(s) 0.06 1.59 0.08; Ir(s) 2.79 -3.15 0.14; Ir(s) 0.03 -3.21 0.11"}, "run_times": ["a search for a fragment's poses with the learned potential PET-MAD (165 atoms): 1,362 s on 16 vCPUs (AMD EPYC).", "relaxations with a learned potential, and not DFT (165 atoms): 34 s on one shared H100.", "rev-vdW-DF2 relaxation of a slab, 4 runs (150 to 165 atoms): 177 to 911 s each on 16 vCPUs (AMD EPYC, Intel Xeon).", "a run of the DFT code that needed more memory, 2 runs (150 to 165 atoms): 260 to 979 s each on 16 vCPUs (AMD EPYC, Intel Xeon).", "rev-vdW-DF2 single point on a slab, with a search for lower electronic states, 2 runs (150 to 165 atoms): 962 to 973 s each on 32 vCPUs (AMD EPYC).", "r²SCAN+rVV10 single point on a slab, with a search for lower electronic states, 2 runs (150 to 165 atoms): 475 to 2,674 s each on 16 vCPUs (AMD EPYC, Intel Xeon).", "optB88-vdW single point on a slab, with a search for lower electronic states, 2 runs (150 to 165 atoms): 189 to 387 s each on 16 vCPUs (AMD EPYC).", "RPBE single point on a slab, with a search for lower electronic states, 2 runs (150 to 165 atoms): 123 to 308 s each on 16 vCPUs (AMD EPYC).", "rev-vdW-DF2 single point on a slab, with a search for lower electronic states (150 atoms): 111 s on 16 vCPUs (AMD EPYC).", "rev-vdW-DF2 force constants of an adsorbate by finite differences in the DFT code, 3 runs (165 atoms): 1,674 to 3,209 s each on 16 vCPUs (AMD EPYC, Intel Xeon)."]}